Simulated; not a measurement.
{"material": "Fd-3m PrMg₂(100) on Cmcm BaCu₄S₃(021)", "family": "metals on semiconductors and insulators", "design": {"substrate": "BaCu4S3", "film": "PrMg2", "fit": 1}, "method": "One abrupt interface between two stoichiometric slabs in vacuum, at 0 K, with the film strained to the substrate. Indices are on the axes of each space group's standard setting. Each crystal was relaxed beforehand in r²SCAN+rVV10 in VASP. The learned potential PET-MAD ranked its faces and endings, and with D3 chose the arrangement, and but for magnetic metals and some other magnets set the film's thinning and inner displacements and each slab's far face, which DFT holds as they are. r²SCAN+rVV10 in our DFT code (PAW, 480 eV, dipole correction) relaxed up to 6 Å on each side of the interface, and the same atoms of each slab alone, for up to three pairs of endings. The values are those of the pair with the highest work of separation less the cost of its two cuts, which is the potential's less what the bare slabs gain in DFT. Band edges are those of the unstrained bulk crystals in HSE06, plus any spin–orbit shift from r²SCAN in VASP, lined up by the atoms' potentials in each slab's middle, and followed to the interface along any field there.", "check_against_measurements": {"summary": "The barriers were compared with published measurements on 249 pairs, whatever face was measured and with a pair's two barriers related by its measured gap, and were 0.45 eV off for electrons and 0.53 for holes (root mean square), with the largest misses on wide gaps. Their differences between two substrates under one metal beat predicting none, though for electrons only narrowly without the gaps of over 5 eV, but those between two metals on one substrate didn't: they were 0.44 eV off against 0.38, though 70% of those measured at 0.2 eV or more had the right sign. The works were compared with those of 62 pairs, mostly from liquid drops on ceramics or glass and then raised by 28% (the median by which the solid metals' calculated surface energies exceed their liquids' measured surface tensions), and were 0.76 J/m² too high on average, most of all on nitrides, SiC and diamond, and their differences were worse than predicting none (1.04 against 0.54 J/m²). The dipole is unchecked. Where two metals' barriers were calculated to differ by 0.65 eV or more, the measured difference was typically a third of that, so a ranking of metals is the calculation's, and may not hold in real contacts. The 25 electron barriers that were calculated at 0.6 eV or less, with 1.5 eV or more for holes, were 0.5 eV too low on average. About a fifth of the library was added after this comparison: most of its magnets, ordered alloys and semimetals, every crystal of over 24 atoms, and those with Pr, Nd or a noble gas. Eleven electron barriers with those metals, seven of them Cr's, were then 0.77 eV off, or 0.43 without Cr on BN, which was 2.2 eV too low. Three more were stopped unfinished.", "properties": {"electron barrier": {"bar": "missed, with an error in a change of substrate of 0.63 eV, against a bar of 0.40 and 1.31 for predicting no change", "least_change_taken_as_resolved": "0.65 eV"}, "hole barrier": {"bar": "missed, with an error in a change of substrate of 0.80 eV, against a bar of 0.40 and 1.71 for predicting no change", "least_change_taken_as_resolved": "0.8 eV"}}, "failed": {"a barrier's change between two metals on one substrate": "an error of 0.44 eV, against a bar of 0.40 and 0.38 for predicting no change", "work of separation": "an error in a change of 1.04 J/m², against a bar of 0.45 and 0.54 for predicting no change"}}, "known_limit": "Against measurements of liquid metals on crystals with a gap, this method's works of separation did worse than predicting no change. They are those of ideal, clean faces, and can be many times the measured ones, above all on diamond, SiC and nitrides. Our DFT code often warns that a k-mesh, which is shifted off Γ, lacks the crystal's symmetry. For 107 bulk crystals with that warning, the HSE06 gaps were within 0.1 eV of VASP's. Its effect on the slabs is untested.", "warnings": ["The 4f electrons of Pr are held in the core, as for a trivalent atom, by pslibrary's PAW files with an added f projector that was set by agreement with VASP.", "Nothing tests how far the two crystals would react in time, or whether this interface could be grown. Other faces, endings or oxygen contents can give very different values."], "caution": "Some of these results are doubtful; see the notes after them.", "substrate": {"formula": "BaCu4S3", "space_group": "Cmcm", "lattice_lengths_A": [3.927, 14.27, 10.082], "face": "(021)", "cells_in_the_ending": 1, "outer_planes_before_relaxing": "CuS, BaCuS at 0.7 Å, Cu₂S at 1.4 Å, Cu₂S at 3.0 Å", "on_the_relaxed_bare_face": "each element's outermost atom lies at a depth of 0.0 Å for S, 0.4 Å for Cu and 1.0 Å for Ba", "hse06_gap_eV": 0.87, "r2scan_rvv10_gap_without_spin_orbit_coupling_eV": 0.17, "spin_orbit_coupling_included": true, "bare_ionisation_energy_eV": 4.89, "bare_electron_affinity_eV": 4.02}, "film": {"formula": "PrMg2", "space_group": "Fd-3m", "lattice_lengths_A": [8.689, 8.689, 8.689], "face": "(100)", "cells_in_the_ending": 1, "outer_planes_before_relaxing": "Pr, Mg₂ at 1.1 Å, Pr at 2.2 Å", "on_the_relaxed_bare_face": "each element's outermost atom lies at a depth of 0.0 Å for Pr and 0.7 Å for Mg", "note": "The lattice lengths are the unstrained crystal's, and the bare levels the strained film's.", "bare_work_function_eV": 3.08}, "fit": "4 cells of PrMg₂(100) on 3 of BaCu₄S₃(021), with [01-1] along [100], in 145.5 Å² and 264 atoms; the film is strained by +0.5% and −4.1% in the plane and +1.2% along its normal", "values": {"electron_barrier_eV": 0.0, "hole_barrier_eV": 0.86, "work_of_separation_J_per_m2": 2.18, "shortest_distance_across_A": 2.44, "interface_dipole_eV": -0.95}, "standard_errors": {"electron_barrier_eV": 0.2, "hole_barrier_eV": 0.2, "interface_dipole_eV": 0.2}, "definitions": {"electron_barrier_eV": "The substrate's conduction edge less the Fermi level.", "hole_barrier_eV": "The Fermi level less the substrate's valence edge.", "work_of_separation_J_per_m2": "The energy to part the interface into two relaxed slabs, with the film still strained.", "shortest_distance_across_A": "The shortest distance between an atom of the substrate and one of the film.", "interface_dipole_eV": "How far joining raises the film's levels against the substrate's, from where a common vacuum level puts them.", "standard_errors": "Rough allowances for tied endings, a field in a slab, charge in r²SCAN's bands or a semimetal's gap on the k-mesh. They aren't statistical, and leave out the method's own error."}, "search": ["the learned potential PET-MAD, with D3's dispersion, relaxed 64 placings of 6 pairs of endings, and has a work of separation of 2.24 J/m² for this one", "BaCu₄S₃ ends, before relaxing and in one cell of its face, in CuS, BaCuS at 0.7 Å, Cu₂S at 1.4 Å, Cu₂S at 3.0 Å", "PrMg₂ ends, before relaxing and in one cell of its face, in Pr, Mg₂ at 1.1 Å, Pr at 2.2 Å", "the potential has no spin, and was given La in place of Pr"], "other_endings": ["in the same DFT with BaCu₄S₃ ending in Cu₂S, BaCuS at 0.8 Å, CuS at 1.4 Å, CuS at 2.9 Å and PrMg₂ ending in Mg, Pr at 1.1 Å, Mg₂ at 2.2 Å (the cut goes through a plane of Mg₂, and leaves it partly filled, with Mg), which ranks 0.66 J/m² behind: electron barrier −0.19 eV, hole barrier 1.06 eV, dipole −0.41 eV and work of separation 1.70 J/m², with a bare ionisation energy of 4.76 eV for BaCu₄S₃, a bare work function of 3.30 eV for PrMg₂ and Mg–Cu nearest across (its joined cell's furthest atom, of Cu, moved 3.35 Å; less sure, for charge in r²SCAN's own bands, a negative barrier, states deep in a bare slab's gap, a rearranged joined cell, a rearranged bare slab and the start of a reaction or of mixing)", "in the same DFT with PrMg₂ ending in Mg₂, Pr at 1.1 Å, Mg₂ at 2.2 Å, which ranks 0.68 J/m² behind: electron barrier −0.12 eV, hole barrier 0.99 eV, dipole −0.27 eV and work of separation 1.58 J/m², with a bare work function of 3.63 eV for PrMg₂ and Mg–S nearest across (its joined cell's furthest atom, of S, moved 2.43 Å; less sure, for charge in r²SCAN's own bands, a negative barrier, a rearranged joined cell and the start of a reaction or of mixing)"], "bonding": "shortest distance across 2.44 Å (Mg–S, the film's atom first); contacts within 1.17 times their covalent radii and 0.7 Å of both atoms' shortest: Mg–S 2.7 per nm² at 2.44–2.67 Å, Mg–Cu 7.6 per nm² at 2.57–3.00 Å, Pr–S 8.9 per nm² at 2.73–3.26 Å, Pr–Cu 15.8 per nm² at 2.90–3.64 Å", "structure": {"cell_A": [[-11.781, 0.0, 0.0], [-5.891, -12.352, 0.0], [0.0, 0.0, 50.4]], "symbols": "Cu S Cu S Ba Cu S Cu Cu S Cu Ba S Cu S Cu Cu S Cu S Ba Cu S Cu Cu S Cu Ba S Cu S Cu Cu S Cu S Ba Cu S Cu Cu S Cu Ba S Cu S Cu Cu S Cu S Ba Cu S Cu Cu S Cu Ba S Cu S Cu Cu S Cu S Ba Cu S Cu Cu S Cu Ba S Cu S Cu Cu S Cu S Ba Cu S Cu Cu S Cu Ba S Cu S Cu Cu S Cu S Ba Cu S Cu Cu S Cu Ba S Cu S Cu Cu S Cu S Ba Cu S Cu Cu S Cu Ba S Cu S Cu Cu S Cu S Ba Cu S Cu Cu S Cu Ba S Cu S Cu Cu S Cu S Ba Cu S Cu Cu S Cu Ba S Cu S Cu Cu S Cu S Ba Cu S Cu Cu S Cu Ba S Cu S Cu Cu S Cu S Ba Cu S Cu Cu S Cu Ba S Cu S Cu Mg Mg Pr Mg Mg Pr Mg Mg Pr Mg Mg Pr Mg Mg Pr Mg Mg Pr Mg Mg Pr Mg Mg Pr Mg Mg Pr Mg Mg Pr Mg Mg Pr Mg Mg Pr Mg Mg Pr Mg Mg Pr Mg Mg Pr Mg Mg Pr Mg Mg Pr Mg Mg Pr Mg Mg Pr Mg Mg Pr Mg Mg Pr Mg Mg Pr Mg Mg Pr Mg Mg Pr", "substrate_atoms": 192, "positions_from_the_learned_potential_A": [[-11.79, -4.7, 8.04], [-11.77, -9.17, 7.61], [-9.82, -3.23, 8.1], [-11.79, -2.31, 7.69], [-11.78, -12.29, 8.5], [-9.81, -9.18, 8.6], [-9.82, -5.6, 8.79], [-11.78, -7.16, 8.61], [-11.77, -9.16, 10.19], [-9.82, -10.81, 10.5], [-9.82, -7.22, 10.5], [-11.79, -4.16, 11.22], [-9.82, -1.73, 11.1], [-11.79, -0.61, 11.39], [-11.78, -7.44, 11.62], [-11.79, -11.14, 11.82], [-9.82, -1.07, 13.27], [-9.82, -4.95, 13.42], [-9.82, -11.78, 13.77], [-11.78, -10.71, 14.01], [-9.82, -8.22, 14.05], [-11.78, -5.08, 14.51], [-11.78, -1.59, 14.69], [-9.82, -3.1, 14.71], [-9.82, -5.16, 16.23], [-11.78, -6.66, 16.25], [-11.78, -3.18, 16.42], [-9.82, -0.04, 16.88], [-9.82, -9.9, 16.92], [-11.78, -8.83, 17.17], [-9.82, -3.31, 17.52], [-9.82, -7.19, 17.66], [-9.82, -9.3, 19.1], [-11.78, -0.83, 19.24], [-11.78, -7.66, 19.59], [-9.82, -6.59, 19.84], [-11.78, -4.1, 19.87], [-9.82, -0.96, 20.34], [-11.78, -9.82, 20.51], [-9.82, -11.33, 20.53], [-11.78, -1.04, 22.05], [-9.82, -2.54, 22.07], [-11.78, -11.41, 22.25], [-9.82, -8.27, 22.71], [-11.78, -5.78, 22.75], [-9.82, -4.71, 22.99], [-9.82, -11.54, 23.34], [-11.78, -3.06, 23.48], [-11.66, -6.3, 25.03], [-11.87, -8.51, 26.16], [-9.76, -3.5, 25.32], [-11.74, -2.38, 25.63], [-11.78, -12.19, 25.81], [-9.75, -9.24, 26.56], [-9.73, -5.67, 26.18], [-13.31, -7.11, 27.49], [-14.87, -9.78, 30.02], [-9.66, -10.92, 28.14], [-8.39, -7.51, 29.12], [-11.68, -4.36, 28.03], [-9.9, -1.74, 28.79], [-6.26, -10.83, 29.85], [-13.38, -6.47, 29.82], [-12.28, -12.06, 29.61], [-7.86, -4.7, 8.04], [-7.85, -9.17, 7.61], [-5.9, -3.23, 8.1], [-7.86, -2.31, 7.69], [-7.86, -12.29, 8.5], [-5.88, -9.18, 8.6], [-5.9, -5.6, 8.79], [-7.85, -7.16, 8.61], [-7.85, -9.16, 10.19], [-5.89, -10.81, 10.5], [-5.89, -7.22, 10.5], [-7.86, -4.16, 11.22], [-5.9, -1.73, 11.1], [-7.86, -0.61, 11.39], [-7.85, -7.44, 11.62], [-7.86, -11.14, 11.82], [-5.89, -1.07, 13.27], [-5.89, -4.95, 13.42], [-5.89, -11.78, 13.77], [-7.85, -10.71, 14.01], [-5.89, -8.22, 14.05], [-7.85, -5.08, 14.51], [-7.85, -1.59, 14.69], [-5.89, -3.1, 14.71], [-5.89, -5.16, 16.23], [-7.85, -6.66, 16.25], [-7.85, -3.18, 16.42], [-5.89, -0.04, 16.88], [-5.89, -9.9, 16.92], [-7.85, -8.83, 17.17], [-5.89, -3.31, 17.52], [-5.89, -7.19, 17.66], [-5.89, -9.3, 19.1], [-7.85, -0.83, 19.24], [-7.85, -7.66, 19.59], [-5.89, -6.59, 19.84], [-7.85, -4.1, 19.87], [-5.89, -0.96, 20.34], [-7.85, -9.82, 20.51], [-5.89, -11.33, 20.53], [-7.85, -1.04, 22.05], [-5.89, -2.54, 22.07], [-7.85, -11.41, 22.25], [-5.89, -8.27, 22.71], [-7.85, -5.78, 22.75], [-5.89, -4.71, 22.99], [-5.89, -11.54, 23.34], [-7.85, -3.06, 23.48], [-7.79, -5.34, 24.92], [-8.0, -9.03, 25.14], [-5.87, -3.48, 25.35], [-7.8, -2.33, 25.59], [-7.88, -12.27, 25.57], [-5.93, -9.07, 25.97], [-5.87, -5.67, 26.22], [-8.13, -7.29, 26.63], [-7.33, -9.27, 28.04], [-5.94, -11.1, 27.61], [-6.03, -7.15, 27.97], [-7.91, -4.08, 28.12], [-5.74, -1.64, 28.44], [-8.62, -0.81, 30.45], [-9.79, -6.27, 30.21], [-8.68, -9.9, 30.03], [-3.93, -4.7, 8.04], [-15.7, -9.17, 7.61], [-1.97, -3.23, 8.1], [-3.93, -2.31, 7.69], [-15.71, -12.29, 8.5], [-13.74, -9.18, 8.6], [-13.75, -5.6, 8.79], [-3.93, -7.16, 8.61], [-15.7, -9.16, 10.19], [-13.75, -10.81, 10.5], [-13.74, -7.22, 10.5], [-3.93, -4.16, 11.22], [-1.97, -1.73, 11.1], [-3.93, -0.61, 11.39], [-3.93, -7.44, 11.62], [-15.72, -11.14, 11.82], [-1.96, -1.07, 13.27], [-13.74, -4.95, 13.42], [-13.74, -11.78, 13.77], [-15.71, -10.71, 14.01], [-13.74, -8.22, 14.05], [-3.93, -5.08, 14.51], [-3.93, -1.59, 14.69], [-1.96, -3.1, 14.71], [-13.74, -5.16, 16.23], [-3.93, -6.66, 16.25], [-3.93, -3.18, 16.42], [-1.96, -0.04, 16.88], [-13.74, -9.9, 16.92], [-15.71, -8.83, 17.17], [-1.96, -3.31, 17.52], [-13.74, -7.19, 17.66], [-13.74, -9.3, 19.1], [-3.93, -0.83, 19.24], [-3.93, -7.66, 19.59], [-13.74, -6.59, 19.84], [-3.93, -4.1, 19.87], [-1.96, -0.96, 20.34], [-15.71, -9.82, 20.51], [-13.74, -11.33, 20.53], [-3.93, -1.04, 22.05], [-1.96, -2.54, 22.07], [-15.71, -11.41, 22.25], [-13.74, -8.27, 22.71], [-3.93, -5.78, 22.75], [-13.74, -4.71, 22.99], [-13.74, -11.54, 23.34], [-3.93, -3.06, 23.48], [-3.98, -5.34, 24.91], [-15.65, -9.06, 25.11], [-1.96, -3.33, 25.29], [-3.94, -2.3, 25.6], [-15.68, -12.35, 25.6], [-14.1, -9.29, 26.73], [-13.72, -5.51, 25.97], [-3.96, -7.33, 26.61], [-4.71, -9.22, 28.19], [-13.78, -10.97, 28.18], [-15.19, -7.52, 29.06], [-3.81, -4.2, 28.06], [-2.67, -2.4, 30.31], [-3.92, -0.42, 29.57], [-5.92, -5.09, 30.21], [-15.88, -11.75, 28.98], [-5.99, -6.45, 42.78], [-5.99, -9.53, 42.79], [-14.82, -7.99, 41.7], [-7.48, -4.9, 40.67], [-4.51, -4.9, 40.67], [-6.0, -7.99, 39.71], [-14.83, -9.53, 38.48], [-14.83, -6.45, 38.48], [-5.99, -4.9, 37.34], [-4.52, -7.99, 36.27], [-7.47, -7.99, 36.27], [-3.05, -4.96, 35.12], [-6.07, -6.58, 34.1], [-5.96, -9.52, 34.08], [-14.4, -7.91, 32.36], [-7.63, -5.01, 32.03], [-4.47, -5.08, 32.22], [-5.92, -8.05, 30.79], [-11.88, -6.45, 42.78], [-11.88, -9.53, 42.79], [-8.93, -7.99, 41.7], [-13.37, -4.9, 40.67], [-10.41, -4.9, 40.67], [-11.89, -7.99, 39.71], [-8.94, -9.53, 38.48], [-8.94, -6.45, 38.48], [-11.88, -4.9, 37.34], [-10.41, -7.99, 36.27], [-13.36, -7.99, 36.27], [-8.94, -4.94, 35.19], [-11.88, -6.39, 34.07], [-11.89, -9.55, 33.98], [-9.23, -7.96, 32.5], [-13.43, -4.59, 31.65], [-10.48, -4.59, 31.88], [-11.72, -9.0, 29.13], [-5.99, -0.27, 42.78], [-5.99, -3.36, 42.79], [-3.04, -1.82, 41.7], [-13.37, -11.08, 40.67], [-10.41, -11.08, 40.67], [-6.0, -1.81, 39.71], [-3.05, -3.35, 38.48], [-3.05, -0.28, 38.48], [-11.88, -11.07, 37.34], [-4.52, -1.82, 36.27], [-7.47, -1.81, 36.27], [-8.94, -11.03, 35.26], [-5.99, -0.23, 34.15], [-5.99, -3.46, 34.25], [-3.05, -1.78, 33.13], [-13.38, -11.21, 31.83], [-10.46, -11.19, 31.71], [-5.92, -2.17, 31.1], [-11.88, -0.27, 42.78], [-11.88, -3.36, 42.79], [-8.93, -1.82, 41.7], [-7.48, -11.08, 40.67], [-16.3, -11.08, 40.67], [-11.89, -1.81, 39.71], [-8.94, -3.35, 38.48], [-8.94, -0.28, 38.48], [-5.99, -11.07, 37.34], [-10.41, -1.82, 36.27], [-1.58, -1.81, 36.27], [-14.84, -11.04, 35.23], [-11.87, -0.21, 34.08], [-11.93, -3.31, 34.06], [-8.92, -1.81, 33.16], [-7.56, -10.99, 32.07], [-16.23, -11.05, 31.84], [-11.87, -1.41, 30.67]], "relaxed_positions_A": [[-11.79, -4.7, 8.04], [-11.77, -9.17, 7.61], [-9.82, -3.23, 8.1], [-11.79, -2.31, 7.69], [-11.78, -12.29, 8.5], [-9.81, -9.18, 8.6], [-9.82, -5.6, 8.79], [-11.78, -7.16, 8.61], [-11.77, -9.16, 10.19], [-9.82, -10.81, 10.5], [-9.82, -7.22, 10.5], [-11.79, -4.16, 11.22], [-9.82, -1.73, 11.1], [-11.79, -0.61, 11.39], [-11.78, -7.44, 11.62], [-11.79, -11.14, 11.82], [-9.82, -1.07, 13.27], [-9.82, -4.95, 13.42], [-9.82, -11.78, 13.77], [-11.78, -10.71, 14.01], [-9.82, -8.22, 14.05], [-11.78, -5.08, 14.51], [-11.78, -1.59, 14.69], [-9.82, -3.1, 14.71], [-9.82, -5.16, 16.23], [-11.78, -6.66, 16.25], [-11.78, -3.18, 16.42], [-9.82, -0.04, 16.88], [-9.82, -9.9, 16.92], [-11.78, -8.83, 17.17], [-9.82, -3.31, 17.52], [-9.82, -7.19, 17.66], [-9.82, -9.3, 19.1], [-11.78, -0.83, 19.24], [-11.78, -7.66, 19.59], [-9.82, -6.59, 19.84], [-11.78, -4.1, 19.87], [-9.82, -0.96, 20.34], [-11.78, -9.82, 20.51], [-9.82, -11.33, 20.53], [-11.78, -1.04, 22.05], [-9.82, -2.54, 22.07], [-11.78, -11.41, 22.25], [-9.82, -8.27, 22.71], [-11.78, -5.78, 22.75], [-9.82, -4.71, 22.99], [-9.82, -11.54, 23.34], [-11.78, -3.06, 23.48], [-11.7, -6.36, 25.04], [-11.9, -8.47, 26.18], [-9.75, -3.5, 25.31], [-11.74, -2.41, 25.63], [-11.77, -12.17, 25.86], [-9.75, -9.17, 26.52], [-9.71, -5.66, 26.12], [-13.4, -7.13, 27.52], [-14.84, -9.77, 30.02], [-9.6, -10.85, 28.06], [-8.38, -7.52, 29.09], [-11.66, -4.46, 28.03], [-10.0, -1.77, 28.72], [-6.26, -10.84, 29.85], [-13.46, -6.51, 29.83], [-12.31, -12.06, 29.56], [-7.86, -4.7, 8.04], [-7.85, -9.17, 7.61], [-5.9, -3.23, 8.1], [-7.86, -2.31, 7.69], [-7.86, -12.29, 8.5], [-5.88, -9.18, 8.6], [-5.9, -5.6, 8.79], [-7.85, -7.16, 8.61], [-7.85, -9.16, 10.19], [-5.89, -10.81, 10.5], [-5.89, -7.22, 10.5], [-7.86, -4.16, 11.22], [-5.9, -1.73, 11.1], [-7.86, -0.61, 11.39], [-7.85, -7.44, 11.62], [-7.86, -11.14, 11.82], [-5.89, -1.07, 13.27], [-5.89, -4.95, 13.42], [-5.89, -11.78, 13.77], [-7.85, -10.71, 14.01], [-5.89, -8.22, 14.05], [-7.85, -5.08, 14.51], [-7.85, -1.59, 14.69], [-5.89, -3.1, 14.71], [-5.89, -5.16, 16.23], [-7.85, -6.66, 16.25], [-7.85, -3.18, 16.42], [-5.89, -0.04, 16.88], [-5.89, -9.9, 16.92], [-7.85, -8.83, 17.17], [-5.89, -3.31, 17.52], [-5.89, -7.19, 17.66], [-5.89, -9.3, 19.1], [-7.85, -0.83, 19.24], [-7.85, -7.66, 19.59], [-5.89, -6.59, 19.84], [-7.85, -4.1, 19.87], [-5.89, -0.96, 20.34], [-7.85, -9.82, 20.51], [-5.89, -11.33, 20.53], [-7.85, -1.04, 22.05], [-5.89, -2.54, 22.07], [-7.85, -11.41, 22.25], [-5.89, -8.27, 22.71], [-7.85, -5.78, 22.75], [-5.89, -4.71, 22.99], [-5.89, -11.54, 23.34], [-7.85, -3.06, 23.48], [-7.74, -5.28, 24.92], [-7.97, -9.0, 25.1], [-5.86, -3.46, 25.31], [-7.79, -2.31, 25.6], [-7.88, -12.28, 25.59], [-5.93, -9.18, 26.01], [-5.88, -5.63, 26.28], [-8.09, -7.26, 26.61], [-7.41, -9.36, 28.02], [-5.94, -11.14, 27.63], [-6.07, -7.23, 27.98], [-7.91, -4.02, 28.19], [-5.73, -1.61, 28.45], [-8.61, -0.98, 30.42], [-9.92, -6.38, 30.13], [-8.7, -9.92, 30.04], [-3.93, -4.7, 8.04], [-15.7, -9.17, 7.61], [-1.97, -3.23, 8.1], [-3.93, -2.31, 7.69], [-15.71, -12.29, 8.5], [-13.74, -9.18, 8.6], [-13.75, -5.6, 8.79], [-3.93, -7.16, 8.61], [-15.7, -9.16, 10.19], [-13.75, -10.81, 10.5], [-13.74, -7.22, 10.5], [-3.93, -4.16, 11.22], [-1.97, -1.73, 11.1], [-3.93, -0.61, 11.39], [-3.93, -7.44, 11.62], [-15.72, -11.14, 11.82], [-1.96, -1.07, 13.27], [-13.74, -4.95, 13.42], [-13.74, -11.78, 13.77], [-15.71, -10.71, 14.01], [-13.74, -8.22, 14.05], [-3.93, -5.08, 14.51], [-3.93, -1.59, 14.69], [-1.96, -3.1, 14.71], [-13.74, -5.16, 16.23], [-3.93, -6.66, 16.25], [-3.93, -3.18, 16.42], [-1.96, -0.04, 16.88], [-13.74, -9.9, 16.92], [-15.71, -8.83, 17.17], [-1.96, -3.31, 17.52], [-13.74, -7.19, 17.66], [-13.74, -9.3, 19.1], [-3.93, -0.83, 19.24], [-3.93, -7.66, 19.59], [-13.74, -6.59, 19.84], [-3.93, -4.1, 19.87], [-1.96, -0.96, 20.34], [-15.71, -9.82, 20.51], [-13.74, -11.33, 20.53], [-3.93, -1.04, 22.05], [-1.96, -2.54, 22.07], [-15.71, -11.41, 22.25], [-13.74, -8.27, 22.71], [-3.93, -5.78, 22.75], [-13.74, -4.71, 22.99], [-13.74, -11.54, 23.34], [-3.93, -3.06, 23.48], [-4.05, -5.38, 24.93], [-15.67, -9.05, 25.09], [-1.96, -3.36, 25.31], [-3.93, -2.3, 25.61], [-15.68, -12.35, 25.64], [-14.06, -9.34, 26.67], [-13.76, -5.54, 25.97], [-4.02, -7.4, 26.66], [-4.77, -9.3, 28.26], [-13.81, -10.97, 28.18], [-15.29, -7.54, 29.11], [-3.83, -4.19, 28.11], [-2.72, -2.28, 30.35], [-3.96, -0.29, 29.59], [-5.89, -5.04, 30.29], [-15.88, -11.78, 29.07], [-5.96, -6.41, 42.86], [-5.96, -9.5, 42.87], [-14.79, -7.96, 41.78], [-7.45, -4.87, 40.75], [-4.49, -4.87, 40.75], [-5.97, -7.96, 39.79], [-14.8, -9.5, 38.56], [-14.8, -6.42, 38.56], [-5.96, -4.87, 37.42], [-4.49, -7.96, 36.35], [-7.44, -7.96, 36.35], [-3.02, -4.96, 35.15], [-6.02, -6.54, 34.13], [-5.92, -9.48, 34.1], [-14.41, -7.93, 32.39], [-7.56, -4.92, 32.12], [-4.42, -5.02, 32.23], [-5.98, -8.01, 30.81], [-11.85, -6.41, 42.86], [-11.85, -9.5, 42.87], [-8.9, -7.96, 41.78], [-13.34, -4.87, 40.75], [-10.38, -4.87, 40.75], [-11.86, -7.96, 39.79], [-8.91, -9.5, 38.56], [-8.91, -6.42, 38.56], [-11.86, -4.87, 37.42], [-10.38, -7.96, 36.35], [-13.33, -7.96, 36.35], [-8.9, -4.93, 35.18], [-11.85, -6.38, 34.13], [-11.88, -9.5, 34.05], [-9.23, -7.94, 32.5], [-13.36, -4.61, 31.7], [-10.42, -4.65, 31.88], [-11.69, -9.04, 29.19], [-5.96, -0.24, 42.86], [-5.96, -3.33, 42.87], [-3.01, -1.79, 41.78], [-13.34, -11.05, 40.75], [-10.38, -11.05, 40.75], [-5.97, -1.78, 39.79], [-3.02, -3.32, 38.56], [-3.02, -0.24, 38.56], [-11.86, -11.04, 37.42], [-4.49, -1.79, 36.35], [-7.44, -1.78, 36.35], [-8.9, -10.96, 35.28], [-5.96, -0.21, 34.2], [-5.94, -3.37, 34.29], [-3.04, -1.66, 33.14], [-13.38, -11.23, 31.81], [-10.48, -11.13, 31.75], [-5.88, -2.13, 31.13], [-11.85, -0.24, 42.86], [-11.85, -3.33, 42.87], [-8.9, -1.79, 41.78], [-7.45, -11.05, 40.75], [-16.27, -11.05, 40.75], [-11.86, -1.78, 39.79], [-8.91, -3.32, 38.56], [-8.91, -0.24, 38.56], [-5.96, -11.04, 37.42], [-10.38, -1.79, 36.35], [-1.55, -1.78, 36.35], [-14.85, -10.97, 35.25], [-11.87, -0.21, 34.14], [-11.9, -3.28, 34.09], [-8.89, -1.73, 33.21], [-7.54, -10.93, 32.1], [-16.26, -11.03, 31.86], [-11.86, -1.43, 30.7]], "largest_force_eV_per_A": 0.076}, "notes_on_the_results": {"warnings": ["The Fermi level has reached r²SCAN's own conduction band, whose carriers hold it back, so the barriers are less sure. The edges are read just behind the relaxed atoms.", "The joined cell has rearranged, moving an atom of Cu in BaCu₄S₃ by 3.8 Å and an atom of Pr in PrMg₂ by 2.0 Å, and another search could end elsewhere.", "The crystals have begun to react or mix, and the values include that. These atoms have lost at least half of their shortest bonds to their own crystal, and are bonded to the other: 3 Cu of BaCu₄S₃ (from S to Pr), 2 Cu of BaCu₄S₃ (from S to Mg), 2 S of BaCu₄S₃ (from Cu to Mg), 1 S of BaCu₄S₃ (from Cu to Pr) and 1 Pr of PrMg₂ (from Mg to S).", "The calculated cell of BaCu₄S₃ differs in shape from its measured one by over 5%, so the fit and the strains may not be the real crystal's."]}, "run_times": ["structure search with the learned potential PET-MAD and D3 (264 atoms): 926 s on 16 vCPUs (AMD EPYC).", "r²SCAN+rVV10 potentials and edges of a bulk crystal in our DFT code (16 atoms): 7 s on 16 vCPUs (AMD EPYC).", "HSE06 band edges of a bulk crystal in our DFT code (16 atoms): 11 s on 16 vCPUs (AMD EPYC).", "r²SCAN+rVV10 relaxation of a slab in our DFT code, 9 runs (72 to 264 atoms): 76 to 4,068 s each on 16 vCPUs (Intel Xeon).", "r²SCAN+rVV10 single point of a slab in our DFT code, 3 runs (264 atoms): 653 to 736 s each on 60 vCPUs (Intel Xeon).", "r²SCAN+rVV10 single point of a slab in our DFT code, 5 runs (72 to 192 atoms): 40 to 675 s each on 16 vCPUs (Intel Xeon)."]}